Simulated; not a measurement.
{"formula": "Sr4Bi2O9", "space_group": "P2_1/c", "property": "point defect", "of": {"defect": "interstitial Bi"}, "method": {"name": "DD-RSH-CAM supercell at one k-point, with the atoms held where r²SCAN left them after a search in PBEsol, and corrected for its size", "program": "VASP 6.6.1, with our DFT code for the band gap and the permittivities, and pydefect 0.10.1 for the correction"}, "notes": ["Charges from +3 to +1 were calculated, in a supercell of 120 atoms whose images lie 10.4 Å apart. There, at one mean-value k-point, away from Γ, VASP relaxed twelve defect structures with PBEsol, and then, with r²SCAN, the best at each charge that the defect held. A relaxation stops, often at its first step in the second functional, once it is predicted to gain under 4 meV more in the first or 8 meV in the second, and that gain is counted. One that runs out of steps may have up to 50 meV left. The size correction (after Kumagai and Oba) uses a static permittivity of 16 to 25 by axis.", "VASP then ran DD-RSH-CAM on two of the defect's structures and on the perfect cell, with the atoms held. Those are the states that were stable in r²SCAN or might become so, and the hybrid hasn't tested any other charge. The valence-band top is the perfect cell's highest level, moved by r²SCAN's step from its k-point to the true top, and the gap of 3.4 eV is DD-RSH-CAM's by our DFT code. These values leave out spin–orbit coupling, which widens the ground state's gap by 0.03 eV. DD-RSH-CAM's share of exact exchange falls from 100% at short range to 22% at long range, which is the inverse of the crystal's electronic permittivity, and is half way between at 0.4 Å.", "The search stops at a charge of +3, though the defect has more electrons to lose. So a level may be missing where the Fermi level is low.", "Only its likeliest places were calculated, so a lower one may have been missed. Only the nearest neighbours are listed, so longer bonds may be left out.", "In our tests on nine oxides of Zn, Cd or main-group metals, DD-RSH-CAM's gap was always wider than the measured one, by 0.7 eV on average. So this gap may be too wide, and levels may lie nearer one edge or both than is given.", "The remaining notes are on the crystal's structure and ground state.", "The gap in r²SCAN is typically 20 to 30% too narrow, by our tests."], "caution": "Some of these results are doubtful; see the notes after them.", "structure": {"cell": {"a": 8.45, "b": 6.124, "c": 19.716, "beta": 114.96}, "sites": [["Sr", "4e", 0.0718, 0.0525, 0.8293], ["Sr", "4e", 0.1592, 0.001, 0.6673], ["Sr", "4e", 0.2499, 0.5528, 0.0097], ["Sr", "4e", 0.4177, 0.0477, 0.1667], ["Bi", "2a", 0, 0, 0], ["Bi", "2b", 0.5, 0, 0], ["Bi", "4e", 0.3303, 0.5069, 0.8376], ["O", "4e", 0.0912, 0.2107, 0.5548], ["O", "4e", 0.143, 0.6637, 0.5986], ["O", "4e", 0.1518, 0.0513, 0.3792], ["O", "4e", 0.194, 0.1896, 0.2462], ["O", "4e", 0.2166, 0.7133, 0.2788], ["O", "4e", 0.2256, 0.5388, 0.4666], ["O", "4e", 0.4623, 0.0336, 0.6907], ["O", "4e", 0.4697, 0.2046, 0.9065], ["O", "4e", 0.4967, 0.7176, 0.9353]], "relaxed_in": "r²SCAN", "starting_structure": "a guess, made by putting other elements into another crystal's structure, and relaxing or resizing it with learned potentials"}, "values": {"host_band_gap_eV": 3.38, "stable_charges": null, "transition_levels": [{"charges": "+3/+1", "above_valence_band_eV": null, "below_conduction_band_eV": null}, {"charges": "+1/0", "above_valence_band_eV": null, "below_conduction_band_eV": null}]}, "ground_state": {"method": "r²SCAN", "program": "our DFT code", "energy_above_hull_meV_per_atom": 0, "magnetic_order": "none"}, "notes_on_the_results": {"notes": ["The study in r²SCAN has these doubts. No charge more negative than +1 was calculated. The defect may rearrange again to take more carriers, so which of those are stable isn't known. The hybrid ran only on its structures, so a level beside a charge of 0 isn't settled here either.", "As the Fermi level rises through the gap, the defect's charge seems to go from +3 to +1, then 0. (+3/+1) isn't settled: at a charge of +2, the search for a trapped electron found only one that has at most a quarter of its orbital on any one atom, and whose depth this method can't give. Such a carrier can still be a small polaron that one atom shares with its neighbours. By r²SCAN or r²SCAN+rVV10, with the self-interaction taken out, most that we examined had over two thirds of their orbital on seven atoms. Whatever that state's energy, the charges +3 and +1 cross 2.14 eV above the valence-band top and 1.24 eV below the conduction-band bottom. The charge of +1 may not be stable at all, since the state at a charge of +2 may lie lower. (+1/0) isn't settled: at a charge of 0, its electron might trap itself in so polar a crystal, and no distortion that would trap it was calculated. It isn't known whether the defect can turn negative.", "Counting from the valence-band top, the study from r²SCAN's energies, in HSE06's gap of 2.4 eV, has (+3/+1) unsettled at 1.61 eV; (+1/0) not settled. Not all of that study's levels are settled.", "At a charge of +3, it has 5 O at 2.16 to 2.52 Å, and one Sr atom has moved 1.1 Å away from it. At a charge of +1, it has 5 O at 2.13 to 2.45 Å, and one Sr atom has moved 1.2 Å away from it.", "At a charge of +1, DD-RSH-CAM leaves a force of 1.1 eV/Å, net of any in the perfect cell, on an atom, so that state might gain up to some tenths of an eV by relaxing."], "on_the_method": {"known_error": "This sort of defect wasn't checked systematically, but donors' levels deeper than 0.1 eV were 0.4 eV from measured ones on average, and anion vacancies' 0.2 eV."}}, "run_times": {"this_property": ["Our DFT code, r²SCAN DFPT permittivity and Born charges with their ground state (60 atoms, 24 k-points, further k-points of its own for the field's response): 6.1 min on 16 vCPUs (Intel Xeon).", "Our DFT code, RPA@r²SCAN dielectric matrix at one q-point with its ground state (60 atoms, 2 k-points, 3,859 empty bands, 100 eV screening cutoff): 14 min on 16 vCPUs (Intel Xeon).", "Our DFT code, DD-RSH-CAM single point (60 atoms, 8 k-points): 5.9 min on 32 vCPUs (Intel Xeon).", "Our DFT code, DD-RSH-CAM's screened stand-in single point with band energies (60 atoms, 8 k-points, bands at 3 k-points): 9.3 min on 32 vCPUs (Intel Xeon).", "Our DFT code, r²SCAN single point (60 atoms, 12 k-points): 12 s on 16 vCPUs (Intel Xeon).", "Our DFT code, HSE06 single point with band energies (60 atoms, 8 k-points, bands at 3 k-points): 4.8 min on 32 vCPUs (Intel Xeon).", "Our DFT code, r²SCAN single point with band energies (60 atoms, 30 k-points, bands at 4 k-points): 33 s on 16 vCPUs (Intel Xeon).", "Our DFT code, r²SCAN DFPT Γ-point phonons, permittivity and Born charges with their ground state (60 atoms, 24 k-points, further k-points of its own for the field's response): 22 min on 16 vCPUs (Intel Xeon).", "pydefect, finite-size charge corrections, 24 runs: 2 to 10 s each on 4 vCPUs, summing to 72 s.", "Its runs, timed or not, include those on the perfect crystal, and the semilocal search for the defect's structures."]}}